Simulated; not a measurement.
{"formula": "BiTi8O7", "space_group": "Cmmm", "property": "orbital make-up of the electronic states", "method": {"name": "r²SCAN, with Löwdin's projections of the states", "program": "our DFT code", "known_error": "In our tests on 61 crystals, our DFT code and VASP agreed within 0.05 eV on a centre and 1 point on a share nine times in ten, but another choice of orbitals often changes a share by 10 to 60% of itself, and typically moves a centre by 0.1 eV, or by 0.3 for an early metal's d and 0.7 for a metal's p."}, "notes": ["Our DFT code projects the states on free atoms' orbitals, made orthogonal by Löwdin's method, and our own script averages over energy, so counts and shares are approximate.", "A shell's centre is the mean energy of the middle 80% of its filled states, over all its element's atoms, and its marks are the means around their 10% and 90% points. Its count includes its share of the bonds, so a formally empty shell has one too.", "What a shell has below the lowest energy that is counted, as in the 2s bands of N, O and F, is left out, so its count can be short.", "Energies are from the Fermi level, and states are counted down to −12 eV, or −17 for Bi 6s. A shell may have gaps between its marks, so its centre is a mean and needn't be a level. Weight in a distant band can pull a mark far out, and the centre too.", "Densities of states are of both spins, and are converged to about 5%, except beside narrow peaks and in dips. Those at the Fermi level are averaged over about 0.1 eV, so beside a steep edge they take in its tail.", "The rest of the states lies in shells that aren't named, such as most elements' outer s, or in no orbital, as between the atoms. Most metals' empty p shells aren't projected on, so their neighbours' counts and shares take in part of that weight.", "These states are calculated without spin–orbit coupling, which would split Bi 6p.", "The remaining notes are on the crystal's structure and ground state.", "Without a U, r²SCAN can turn an insulating oxide or halide with moments into a metal."], "caution": "The crystal's structure or ground state is in some doubt; see the notes after the results.", "values": {"filled_shells": {"Bi 6s": {"electrons_per_atom": 1.7, "centre_eV": -12.25, "lower_mark_eV": -13.6, "upper_mark_eV": -8.7}, "Bi 6p": {"electrons_per_atom": 3.6, "centre_eV": -3.6, "lower_mark_eV": -6.6, "upper_mark_eV": -1.9}, "Ti 3d": {"electrons_per_atom": 2.6, "centre_eV": -3.01, "lower_mark_eV": -7.5, "upper_mark_eV": -0.4}, "O 2p": {"electrons_per_atom": 4.9, "centre_eV": -6.73, "lower_mark_eV": -8.0, "upper_mark_eV": -5.1}}, "states_at_the_fermi_level_per_eV_per_atom": 0.44, "mean_states_per_eV_per_atom_in_ranges_from_the_fermi_level": {"−1.5 to 0 eV": 0.32, "−0.3 to 0 eV": 0.4, "0 to 0.3 eV": 0.68, "0 to 1.5 eV": 0.92}, "shares_at_the_fermi_level_percent": {"Ti 3d": 89, "O 2p": 5, "Bi 6p": 2, "the rest": 4}, "states_at_the_fermi_level_per_eV_per_atom_of_its_element": {"Bi 6s": 0.014, "Bi 6p": 0.12, "Ti 3d": 0.79, "O 2p": 0.053}}, "structure": {"cell": {"a": 7.791, "b": 16.872, "c": 3.02}, "sites": [["Bi", "2a", 0, 0, 0], ["Ti", "4h", 0.328, 0, 0.5], ["Ti", "4j", 0, 0.2957, 0.5], ["Ti", "8p", 0.1841, 0.1713, 0], ["O", "2b", 0.5, 0, 0], ["O", "4j", 0, 0.1778, 0.5], ["O", "8q", 0.1777, 0.3795, 0.5]], "relaxed_in": "r²SCAN", "starting_structure": "a calculated one from the Materials Project"}, "ground_state": {"method": "r²SCAN", "program": "our DFT code", "energy_above_hull_meV_per_atom": 29, "magnetic_order": "ferromagnetic", "kind_of_order_is_decided_in_this_method": false}, "notes_on_the_results": {"notes": ["Within 1.5 eV of the Fermi level the density of states, per eV and atom and averaged over about 0.1 eV, is highest (1.21) at +1.40 eV. Within 1.5 eV of the Fermi level it is lowest (0.19) at −0.90 eV.", "The remaining notes are on the crystal's structure and ground state.", "The magnetic order is undecided, since the lowest states are too close to rank with confidence. DFT often gives a metal weak moments that the real one lacks, so this one's may not be real."]}, "run_times": {"this_property": ["Our DFT code, r²SCAN single point with density of states, 2 runs (16 atoms, 2,200-point k-mesh for the density of states, spin-polarised): 83 s (300 k-points) and 3.0 min (1,152 k-points) on 16 vCPUs (AMD EPYC)."]}}